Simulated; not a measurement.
{"formula": "InGaCl4", "space_group": "Pnma", "property": "infrared spectrum", "method": {"name": "r²SCAN+rVV10, from the harmonic vibrations at Γ and the Born charges, with the response to a field in r²SCAN", "program": "dft", "known_error": "In our tests of r²SCAN on 200 measured infrared and Raman lines of 41 crystals, half of the frequencies were within 1.6% and nine in ten within 7%, soft ones worst, but no intensity was compared with a measurement."}, "notes": ["By symmetry, the optical modes are 11Ag + 7B1g + 11B2g + 7B3g, seen in Raman spectra alone; 10B1u + 6B2u + 10B3u, seen in infrared spectra alone; and 7Au, seen in neither.", "Only a few kinds of bond are examined in naming a mode's motion, so it may also stretch others.", "The lines are at their harmonic, transverse frequencies, and a negative one is imaginary. Stability away from Γ wasn't calculated. Intensities are areas, averaged over directions and for a mole of the formula as it's written. A relative one has the largest as 100, and is null where symmetry forbids the line. Brackets give the direction of the field that is absorbed. Only the main shares of the kinetic energy are given.", "The remaining notes are on the crystal's structure and ground state.", "The gap of a halide in r²SCAN+rVV10 is typically 25 to 35% too narrow, by our tests."], "caution": "Some of these results are doubtful; see the notes after them.", "values": {"infrared_active_lines": 26, "strongest_line_cm-1": 357, "its_intensity_km_per_mol": 225, "total_intensity_km_per_mol": 907, "highest_polar_longitudinal_frequency_cm-1": 396, "lines": [{"frequency_cm-1": -13, "symmetry": "B3g", "relative_intensity": null, "raman_active": true, "kinetic_energy": "In 66%, Cl 33%"}, {"frequency_cm-1": -12, "symmetry": "B2u (∥ b)", "relative_intensity": 8, "raman_active": false, "kinetic_energy": "Cl 65%, In 32%"}, {"frequency_cm-1": -10, "symmetry": "B1g", "relative_intensity": null, "raman_active": true, "kinetic_energy": "In 54%, Cl 39%"}, {"frequency_cm-1": -3, "symmetry": "Au", "relative_intensity": null, "raman_active": false, "kinetic_energy": "In 77%, Cl 23%"}, {"frequency_cm-1": 17, "symmetry": "B3u (∥ a)", "relative_intensity": 1, "raman_active": false, "kinetic_energy": "In 59%, Cl 40%"}, {"frequency_cm-1": 23, "symmetry": "Ag", "relative_intensity": null, "raman_active": true, "kinetic_energy": "In 81%, Cl 19%"}, {"frequency_cm-1": 26, "symmetry": "B1u (∥ c)", "relative_intensity": 6, "raman_active": false, "kinetic_energy": "Cl 50%, In 38%"}, {"frequency_cm-1": 33, "symmetry": "Ag", "relative_intensity": null, "raman_active": true, "kinetic_energy": "In 93%"}, {"frequency_cm-1": 33, "symmetry": "B2g", "relative_intensity": null, "raman_active": true, "kinetic_energy": "In 72%, Cl 18%"}, {"frequency_cm-1": 38, "symmetry": "B1g", "relative_intensity": null, "raman_active": true, "kinetic_energy": "Cl 78%, In 20%", "motion": "turns GaCl₄ groups"}, {"frequency_cm-1": 38, "symmetry": "Au", "relative_intensity": null, "raman_active": false, "kinetic_energy": "Cl 86%"}, {"frequency_cm-1": 42, "symmetry": "B3u (∥ a)", "relative_intensity": 17, "raman_active": false, "kinetic_energy": "In 67%, Cl 22%"}, {"frequency_cm-1": 45, "symmetry": "B3g", "relative_intensity": null, "raman_active": true, "kinetic_energy": "Cl 65%, In 22%"}, {"frequency_cm-1": 45, "symmetry": "Ag", "relative_intensity": null, "raman_active": true, "kinetic_energy": "Cl 65%, Ga 22%", "motion": "shifts GaCl₄ groups"}, {"frequency_cm-1": 51, "symmetry": "Au", "relative_intensity": null, "raman_active": false, "kinetic_energy": "Cl 83%", "motion": "turns GaCl₄ groups"}, {"frequency_cm-1": 51, "symmetry": "B3g", "relative_intensity": null, "raman_active": true, "kinetic_energy": "Cl 75%, Ga 19%", "motion": "shifts GaCl₄ groups"}, {"frequency_cm-1": 52, "symmetry": "B1u (∥ c)", "relative_intensity": 8, "raman_active": false, "kinetic_energy": "In 47%, Cl 41%"}, {"frequency_cm-1": 53, "symmetry": "B2g", "relative_intensity": null, "raman_active": true, "kinetic_energy": "Cl 56%, Ga 24%, In 19%"}, {"frequency_cm-1": 55, "symmetry": "B3u (∥ a)", "relative_intensity": 10, "raman_active": false, "kinetic_energy": "Cl 54%, In 28%, Ga 18%"}, {"frequency_cm-1": 55, "symmetry": "B1g", "relative_intensity": null, "raman_active": true, "kinetic_energy": "Cl 63%, Ga 24%", "motion": "shifts GaCl₄ groups"}, {"frequency_cm-1": 59, "symmetry": "B1u (∥ c)", "relative_intensity": 2, "raman_active": false, "kinetic_energy": "In 70%, Ga 16%"}, {"frequency_cm-1": 60, "symmetry": "B2u (∥ b)", "relative_intensity": 21, "raman_active": false, "kinetic_energy": "Cl 68%, In 30%"}, {"frequency_cm-1": 63, "symmetry": "Ag", "relative_intensity": null, "raman_active": true, "kinetic_energy": "Cl 67%, Ga 32%", "motion": "shifts GaCl₄ groups"}, {"frequency_cm-1": 66, "symmetry": "Au", "relative_intensity": null, "raman_active": false, "kinetic_energy": "Cl 84%", "motion": "turns GaCl₄ groups"}, {"frequency_cm-1": 66, "symmetry": "B2g", "relative_intensity": null, "raman_active": true, "kinetic_energy": "In 50%, Cl 41%"}, {"frequency_cm-1": 66, "symmetry": "B3u (∥ a)", "relative_intensity": 8, "raman_active": false, "kinetic_energy": "Cl 70%, Ga 22%"}, {"frequency_cm-1": 69, "symmetry": "B2g", "relative_intensity": null, "raman_active": true, "kinetic_energy": "Cl 47%, In 40%"}, {"frequency_cm-1": 72, "symmetry": "B3g", "relative_intensity": null, "raman_active": true, "kinetic_energy": "Cl 93%", "motion": "turns GaCl₄ groups"}, {"frequency_cm-1": 74, "symmetry": "B2u (∥ b)", "relative_intensity": 0, "raman_active": false, "kinetic_energy": "Cl 99%", "motion": "turns GaCl₄ groups"}, {"frequency_cm-1": 74, "symmetry": "Ag", "relative_intensity": null, "raman_active": true, "kinetic_energy": "Cl 65%, Ga 24%"}, {"frequency_cm-1": 80, "symmetry": "B1g", "relative_intensity": null, "raman_active": true, "kinetic_energy": "Cl 89%", "motion": "turns GaCl₄ groups"}, {"frequency_cm-1": 84, "symmetry": "B2g", "relative_intensity": null, "raman_active": true, "kinetic_energy": "Cl 71%, Ga 19%"}, {"frequency_cm-1": 91, "symmetry": "B1u (∥ c)", "relative_intensity": 0, "raman_active": false, "kinetic_energy": "Cl 72%, Ga 23%"}, {"frequency_cm-1": 114, "symmetry": "B3g", "relative_intensity": null, "raman_active": true, "kinetic_energy": "Cl 100%", "motion": "bends GaCl₄ groups"}, {"frequency_cm-1": 115, "symmetry": "B2g", "relative_intensity": null, "raman_active": true, "kinetic_energy": "Cl 83%", "motion": "bends GaCl₄ groups"}, {"frequency_cm-1": 115, "symmetry": "B1u (∥ c)", "relative_intensity": 7, "raman_active": false, "kinetic_energy": "Cl 98%", "motion": "bends GaCl₄ groups"}, {"frequency_cm-1": 119, "symmetry": "Ag", "relative_intensity": null, "raman_active": true, "kinetic_energy": "Cl 94%", "motion": "bends GaCl₄ groups"}, {"frequency_cm-1": 119, "symmetry": "Au", "relative_intensity": null, "raman_active": false, "kinetic_energy": "Cl 95%", "motion": "bends GaCl₄ groups"}, {"frequency_cm-1": 124, "symmetry": "B2u (∥ b)", "relative_intensity": 0, "raman_active": false, "kinetic_energy": "Cl 99%", "motion": "bends GaCl₄ groups"}, {"frequency_cm-1": 126, "symmetry": "B3u (∥ a)", "relative_intensity": 2, "raman_active": false, "kinetic_energy": "Cl 94%", "motion": "bends GaCl₄ groups"}, {"frequency_cm-1": 127, "symmetry": "Au", "relative_intensity": null, "raman_active": false, "kinetic_energy": "Cl 66%, Ga 34%", "motion": "bends GaCl₄ groups"}, {"frequency_cm-1": 128, "symmetry": "B1g", "relative_intensity": null, "raman_active": true, "kinetic_energy": "Cl 97%", "motion": "bends GaCl₄ groups"}, {"frequency_cm-1": 133, "symmetry": "B2u (∥ b)", "relative_intensity": 16, "raman_active": false, "kinetic_energy": "Cl 63%, Ga 36%", "motion": "bends GaCl₄ groups"}, {"frequency_cm-1": 142, "symmetry": "B1g", "relative_intensity": null, "raman_active": true, "kinetic_energy": "Cl 69%, Ga 30%", "motion": "bends GaCl₄ groups"}, {"frequency_cm-1": 147, "symmetry": "B3g", "relative_intensity": null, "raman_active": true, "kinetic_energy": "Cl 71%, Ga 29%", "motion": "bends GaCl₄ groups"}, {"frequency_cm-1": 148, "symmetry": "Ag", "relative_intensity": null, "raman_active": true, "kinetic_energy": "Cl 73%, Ga 26%", "motion": "bends GaCl₄ groups"}, {"frequency_cm-1": 149, "symmetry": "B3u (∥ a)", "relative_intensity": 2, "raman_active": false, "kinetic_energy": "Cl 75%, Ga 24%", "motion": "bends GaCl₄ groups"}, {"frequency_cm-1": 151, "symmetry": "B1u (∥ c)", "relative_intensity": 12, "raman_active": false, "kinetic_energy": "Cl 73%, Ga 23%", "motion": "bends GaCl₄ groups"}, {"frequency_cm-1": 156, "symmetry": "B2g", "relative_intensity": null, "raman_active": true, "kinetic_energy": "Cl 76%, Ga 22%", "motion": "bends GaCl₄ groups"}, {"frequency_cm-1": 156, "symmetry": "Ag", "relative_intensity": null, "raman_active": true, "kinetic_energy": "Cl 83%, Ga 16%", "motion": "bends GaCl₄ groups"}, {"frequency_cm-1": 156, "symmetry": "B3u (∥ a)", "relative_intensity": 27, "raman_active": false, "kinetic_energy": "Cl 73%, Ga 25%", "motion": "bends GaCl₄ groups"}, {"frequency_cm-1": 168, "symmetry": "B1u (∥ c)", "relative_intensity": 0, "raman_active": false, "kinetic_energy": "Cl 85%", "motion": "bends GaCl₄ groups"}, {"frequency_cm-1": 175, "symmetry": "B2g", "relative_intensity": null, "raman_active": true, "kinetic_energy": "Cl 83%", "motion": "bends GaCl₄ groups"}, {"frequency_cm-1": 342, "symmetry": "B3u (∥ a)", "relative_intensity": 0, "raman_active": false, "kinetic_energy": "Cl 100%", "motion": "stretches Ga–Cl symmetrically"}, {"frequency_cm-1": 344, "symmetry": "B2g", "relative_intensity": null, "raman_active": true, "kinetic_energy": "Cl 100%", "motion": "stretches Ga–Cl symmetrically"}, {"frequency_cm-1": 347, "symmetry": "Ag", "relative_intensity": null, "raman_active": true, "kinetic_energy": "Cl 97%", "motion": "stretches Ga–Cl symmetrically"}, {"frequency_cm-1": 348, "symmetry": "B1u (∥ c)", "relative_intensity": 3, "raman_active": false, "kinetic_energy": "Cl 100%", "motion": "stretches Ga–Cl symmetrically"}, {"frequency_cm-1": 357, "symmetry": "B2u (∥ b)", "relative_intensity": 100, "raman_active": false, "kinetic_energy": "Cl 64%, Ga 36%", "motion": "stretches Ga–Cl antisymmetrically"}, {"frequency_cm-1": 359, "symmetry": "Au", "relative_intensity": null, "raman_active": false, "kinetic_energy": "Cl 64%, Ga 36%", "motion": "stretches Ga–Cl antisymmetrically"}, {"frequency_cm-1": 363, "symmetry": "B1g", "relative_intensity": null, "raman_active": true, "kinetic_energy": "Cl 64%, Ga 35%", "motion": "stretches Ga–Cl antisymmetrically"}, {"frequency_cm-1": 364, "symmetry": "B1u (∥ c)", "relative_intensity": 73, "raman_active": false, "kinetic_energy": "Cl 62%, Ga 37%", "motion": "stretches Ga–Cl antisymmetrically"}, {"frequency_cm-1": 366, "symmetry": "Ag", "relative_intensity": null, "raman_active": true, "kinetic_energy": "Cl 65%, Ga 35%", "motion": "stretches Ga–Cl antisymmetrically"}, {"frequency_cm-1": 366, "symmetry": "B3g", "relative_intensity": null, "raman_active": true, "kinetic_energy": "Cl 64%, Ga 36%", "motion": "stretches Ga–Cl antisymmetrically"}, {"frequency_cm-1": 375, "symmetry": "B3u (∥ a)", "relative_intensity": 74, "raman_active": false, "kinetic_energy": "Cl 62%, Ga 38%", "motion": "stretches Ga–Cl antisymmetrically"}, {"frequency_cm-1": 378, "symmetry": "Ag", "relative_intensity": null, "raman_active": true, "kinetic_energy": "Cl 65%, Ga 35%", "motion": "stretches Ga–Cl antisymmetrically"}, {"frequency_cm-1": 379, "symmetry": "B2g", "relative_intensity": null, "raman_active": true, "kinetic_energy": "Cl 61%, Ga 39%", "motion": "stretches Ga–Cl antisymmetrically"}, {"frequency_cm-1": 379, "symmetry": "B3u (∥ a)", "relative_intensity": 4, "raman_active": false, "kinetic_energy": "Cl 66%, Ga 33%", "motion": "stretches Ga–Cl antisymmetrically"}, {"frequency_cm-1": 382, "symmetry": "B2g", "relative_intensity": null, "raman_active": true, "kinetic_energy": "Cl 63%, Ga 36%", "motion": "stretches Ga–Cl antisymmetrically"}, {"frequency_cm-1": 390, "symmetry": "B1u (∥ c)", "relative_intensity": 3, "raman_active": false, "kinetic_energy": "Cl 61%, Ga 39%", "motion": "stretches Ga–Cl antisymmetrically"}]}, "structure": {"cell": {"a": 10.502, "b": 6.974, "c": 9.312}, "sites": [["In", "4c", 0.2034, 0.25, 0.2271], ["Ga", "4c", 0.066, 0.25, 0.6861], ["Cl", "4c", 0.2443, 0.25, 0.5659], ["Cl", "4c", 0.3984, 0.25, 0.9509], ["Cl", "8d", 0.0653, 0.5015, 0.826]], "relaxed_in": "r²SCAN+rVV10", "starting_structure": "a calculated one from the Materials Cloud three-dimensional crystals database, as copied in the data set Massive Atomic Diversity"}, "ground_state": {"method": "r²SCAN+rVV10", "program": "dft", "energy_above_hull_meV_per_atom": 0, "magnetic_order": "none"}, "notes_on_the_results": {"notes": ["The Born charges, as means over directions and each element's atoms, are 1.93 for In, 2.66 for Ga and −1.15 for Cl. A line's dipole needn't follow from the mean Born charges, since their principal values run from −1.82 to −0.64 for Cl.", "The lowest vibration at Γ, at 13i cm⁻¹, is too near zero to tell whether the crystal would distort."]}, "run_times": {"this_property": ["r²SCAN+rVV10 finite-difference Γ-point phonons with their ground state (24 atoms, 16 k-points): 2.4 min on 16 vCPUs (AMD EPYC).", "r²SCAN DFPT permittivity and Born charges with their ground state (24 atoms, 16 k-points, further k-points of its own for the field's response): 40 s on 16 vCPUs (AMD EPYC).", "Together these used 49 vCPU-minutes."]}}